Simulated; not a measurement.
{"formula": "BaSrZn2In2", "space_group": "P-3m1", "property": "orbital make-up of the electronic states", "method": {"name": "r²SCAN, with Löwdin's projections of the states", "program": "our DFT code", "known_error": "In our tests on 61 crystals, our DFT code and VASP agreed within 0.05 eV on a centre and 1 point on a share nine times in ten, but another choice of orbitals often changes a share by 10 to 60% of itself, and typically moves a centre by 0.1 eV, or by 0.3 for an early metal's d and 0.7 for a metal's p."}, "notes": ["Our DFT code projects the states on free atoms' orbitals, made orthogonal by Löwdin's method, and our own script averages over energy, so counts and shares are approximate.", "A shell's centre is the mean energy of the middle 80% of its filled states, over all its element's atoms, and its marks are the means around their 10% and 90% points. Its count includes its share of the bonds, so a formally empty shell has one too.", "In our tests against measurement (in arXiv:1505.05245 and arXiv:2007.11150), r²SCAN put the d states of Zn and Cd 1.6 to 3.2 eV too high.", "Energies are from the Fermi level, and states are counted down to −17 eV. A shell may have gaps between its marks, so its centre is a mean and needn't be a level. Weight in a distant band can pull a mark far out, and the centre too.", "Densities of states are of both spins, and are converged to about 5%, except beside narrow peaks and in dips. Those at the Fermi level are averaged over about 0.1 eV, so beside a steep edge they take in its tail.", "The rest of the states lies in shells that aren't named, such as most elements' outer s, or in no orbital, as between the atoms. Most metals' empty p shells aren't projected on, so their neighbours' counts and shares take in part of that weight.", "The empty d shells of Ba and Sr are projected on for the shares, and not for the counts.", "The d shells of Ba and Sr are wide enough to take in part of the neighbours' states, so their weight at the Fermi level can be too high.", "These states are calculated without spin–orbit coupling, which would split Ba 5p and In 5p."], "structure": {"cell": {"a": 4.907, "c": 8.355}, "sites": [["Ba", "1a", 0, 0, 0], ["Sr", "1b", 0, 0, 0.5], ["Zn", "2d", "1/3", "2/3", 0.2963], ["In", "2d", "1/3", "2/3", 0.7121]], "relaxed_in": "r²SCAN", "starting_structure": "a calculated one from the Alexandria database"}, "values": {"filled_shells": {"Ba 5p": {"electrons_per_atom": 6.0, "centre_eV": -14.04, "lower_mark_eV": -14.2, "upper_mark_eV": -14.0}, "Zn 3d": {"electrons_per_atom": 10.0, "centre_eV": -7.16, "lower_mark_eV": -7.3, "upper_mark_eV": -7.1}, "In 5s": {"electrons_per_atom": 1.6, "centre_eV": -5.3, "lower_mark_eV": -7.2, "upper_mark_eV": -2.5}, "In 5p": {"electrons_per_atom": 3.3, "centre_eV": -1.44, "lower_mark_eV": -4.5, "upper_mark_eV": -0.3}}, "states_at_the_fermi_level_per_eV_per_atom": 0.37, "mean_states_per_eV_per_atom_in_ranges_from_the_fermi_level": {"−1.5 to 0 eV": 0.62, "−0.3 to 0 eV": 0.46, "0 to 0.3 eV": 0.39, "0 to 1.5 eV": 0.47}, "shares_at_the_fermi_level_percent": {"In 5p": 46, "Ba 5d": 25, "Sr 4d": 16, "In 5s": 1, "Zn 3d": 1, "the rest": 11}, "states_at_the_fermi_level_per_eV_per_atom_of_its_element": {"Ba 5d": 0.55, "Sr 4d": 0.36, "Zn 3d": 0.006, "In 5s": 0.014, "In 5p": 0.51}}, "ground_state": {"method": "r²SCAN", "program": "our DFT code", "energy_above_hull_meV_per_atom": 34, "magnetic_order": "none"}, "notes_on_the_results": {"notes": ["Within 1.5 eV of the Fermi level the density of states, per eV and atom and averaged over about 0.1 eV, is highest (1.05) at −0.45 eV. It stays above half of that from −1.13 to −0.23 eV. Within 1.5 eV of the Fermi level it is lowest (0.33) at +0.80 eV."]}, "run_times": {"this_property": ["Our DFT code, r²SCAN single point with density of states, 2 runs (6 atoms, 405 k-points, 2,048-point k-mesh for the density of states): 14 to 15 s each on 16 vCPUs (AMD EPYC).", "Of these, the runs added for the analysis of the shells (methods run: r²SCAN) used 3.7 vCPU-minutes.", "Of these, the runs added for the analysis of the Fermi level (methods run: r²SCAN) used 4.0 vCPU-minutes.", "A calculation may also rest on runs that weren't added for it."]}}